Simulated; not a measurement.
{"formula": "Ca4MgNi3Si8O24", "space_group": "C2", "property": "effective masses", "method": {"name": "r²SCAN+U without spin–orbit coupling or phonons, as the bare bands' conductivity masses, averaged over each edge's carriers at 300 K", "program": "The DFT code and BoltzTraP2 26.3.1"}, "notes": ["A carrier's mass is the harmonic mean over directions.", "The distance to the next band is the least at one k-point, among the states within 0.1 eV of the edge.", "The moments are held in their order, which a real crystal may have lost at 300 K. Another order, even of nearly the same energy, can halve or double a heavy mass.", "Values are capped at 50 mₑ. A heavier mass is only rough, and the interpolation's noise can make it far too light.", "The calculated cell is nearly 4 copies of a smaller one. That folds the bands, so the next band can be the same one, brought from another wavevector.", "These masses can depend strongly on the U, and with the same U two codes differed by a quarter in one of our tests. Real carriers in such a crystal may hop as small polarons, which are left out.", "The remaining notes are on the crystal's structure and ground state.", "In our tests on oxides of divalent Mn or Ni, the gap in r²SCAN with a U was mostly too narrow, by up to 1.8 eV.", "r²SCAN+U can choose the wrong magnetic order, or give one to a crystal that really has none."], "caution": "Some of these results are doubtful; see the notes after them.", "structure": {"cell": {"a": 9.764, "b": 8.893, "c": 10.487, "beta": 105.93}, "sites": [["Ca", "2a", 0, 0.0013, 0], ["Ca", "2b", 0, 0.0004, 0.5], ["Ca", "4c", 0.001, 0.4039, 0.7484], ["Mg", "2a", 0, 0.6121, 0], ["Ni", "2b", 0, 0.6123, 0.5], ["Ni", "4c", 0.0001, 0.7937, 0.7501], ["Si", "4c", 0.2133, 0.1093, 0.7604], ["Si", "4c", 0.2129, 0.11, 0.2606], ["Si", "4c", 0.2131, 0.2958, 0.5109], ["Si", "4c", 0.2128, 0.2965, 0.0103], ["O", "4c", 0.1161, 0.616, 0.6965], ["O", "4c", 0.1159, 0.7897, 0.4464], ["O", "4c", 0.1163, 0.7901, 0.9469], ["O", "4c", 0.1159, 0.6149, 0.1962], ["O", "4c", 0.138, 0.4536, 0.9648], ["O", "4c", 0.1397, 0.4539, 0.4654], ["O", "4c", 0.1397, 0.9518, 0.215], ["O", "4c", 0.1394, 0.9516, 0.7145], ["O", "4c", 0.1487, 0.1846, 0.3779], ["O", "4c", 0.1489, 0.1843, 0.8776], ["O", "4c", 0.1489, 0.2211, 0.1277], ["O", "4c", 0.1487, 0.2211, 0.6279]], "relaxed_in": "r²SCAN+U (U = 2.4 eV on Ni)", "starting_structure": "a calculated one from the Materials Project"}, "values": {"electron_mass_mₑ": "over 50", "electron_masses_by_direction_mₑ": {"along b": 31, "along a": "over 50", "normal to the ab plane": "over 50"}, "electron_density_of_states_mass_mₑ": 18, "effective_density_of_conduction_states_at_300_K_per_cm3": 1.9e+21, "distance_to_the_next_conduction_band_of_its_spin_eV": 0.0, "hole_mass_mₑ": 14, "hole_masses_by_direction_mₑ": {"along b": 10, "along c": 12, "normal to the bc plane": 24}, "hole_density_of_states_mass_mₑ": 10, "effective_density_of_valence_states_at_300_K_per_cm3": 8.2e+20, "distance_to_the_next_valence_band_of_its_spin_eV": 0.0}, "ground_state": {"method": "r²SCAN+U", "program": "dft", "energy_above_hull_meV_per_atom": 0, "magnetic_order": "antiferromagnetic"}, "notes_on_the_results": {"notes": ["Electrons: 31.4 mₑ along b, 57 along a and 330 normal to the ab plane, with a harmonic mean of 57. Their density-of-states mass, with all bands and valleys, is 17.6 mₑ. At the edge's own wavevector, the next band of its spin lies 0.02 eV higher. Among the states within 0.1 eV of the edge, that vertical distance falls to zero."], "on_the_method": {"known_error": "We have no test on magnets or on bands as narrow as its electrons' and holes', whose masses depend strongly on the functional and the U, and whose real carriers often hop as small polarons."}}, "run_times": {"this_property": ["r²SCAN+U single point with band energies, 7 runs (80 atoms, 48 k-points, spin-polarised): from 75 s (bands at 1 k-point) to 11 min (bands at 160 k-points) on 16 vCPUs (AMD EPYC), summing to 53 min.", "BoltzTraP2, band interpolation and Boltzmann transport (80 atoms, 34 bands, 126 irreducible k-points): 5 s on 4 vCPUs (AMD EPYC).", "Together these used 14 vCPU-hours."]}}